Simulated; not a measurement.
{"formula": "RbK5I6", "space_group": "C2/m", "property": "effective masses", "method": {"name": "r²SCAN+rVV10 without spin–orbit coupling or phonons, as the bare bands' conductivity masses, averaged over each edge's carriers at 300 K", "program": "The DFT code and BoltzTraP2 26.3.1", "known_error": "In our tests against HSE06 with spin–orbit coupling, r²SCAN's mean masses were 8% off for the electrons of 12 semiconductors and 13% off for the holes of nine, which were mostly too light."}, "notes": ["A carrier's mass is the harmonic mean over directions.", "The distance to the next band is the least at one k-point, among the states within 0.1 eV of the edge.", "Spin–orbit coupling on its heavy atoms can change the masses markedly.", "The remaining notes are on the crystal's structure and ground state.", "The gap of a halide in r²SCAN+rVV10 is typically 25 to 35% too narrow, by our tests.", "With spin–orbit coupling a gap in r²SCAN+rVV10 is usually too narrow, so it needn't be nearer the real one than the gap without."], "structure": {"cell": {"a": 8.644, "b": 14.969, "c": 8.642, "beta": 109.49}, "sites": [["Rb", "2a", 0, 0, 0], ["K", "2d", 0, 0.5, 0.5], ["K", "4g", 0, 0.3327, 0], ["K", "4h", 0, 0.1646, 0.5], ["I", "4i", 0.256, 0, 0.7467], ["I", "8j", 0.2449, 0.3299, 0.7457]], "relaxed_in": "r²SCAN+rVV10", "starting_structure": "a calculated one from the Alexandria database"}, "values": {"electron_mass_mₑ": 0.34, "electron_density_of_states_mass_mₑ": 0.34, "effective_density_of_conduction_states_at_300_K_per_cm3": 4.9e+18, "conduction_bottom_at": "Γ", "distance_to_the_next_conduction_band_eV": 1.25, "hole_mass_mₑ": 2.4, "hole_masses_by_direction_mₑ": {"at 3° from [101]": 2.3, "along b": 2.4, "at 3° from [10−1]": 2.4}, "hole_density_of_states_mass_mₑ": 4.0, "effective_density_of_valence_states_at_300_K_per_cm3": 2e+20, "valence_top_at": "Γ", "distance_to_the_next_valence_band_eV": 0.0}, "ground_state": {"method": "r²SCAN+rVV10", "program": "dft", "energy_above_hull_meV_per_atom": 1, "magnetic_order": "none"}, "notes_on_the_results": {"notes": ["Three bands meet at the valence top, to within 5 meV."]}, "run_times": {"this_property": ["r²SCAN+rVV10 single point with band energies, 5 runs (12 atoms, 3×3×3 k-mesh): from 11 s (bands at 39 k-points) to 90 s (bands at 320 k-points) on 16 vCPUs, summing to 4.0 min.", "r²SCAN+rVV10 single point with band energies (12 atoms, 3×3×3 k-mesh, bands at 5 k-points): 21 s on 4 vCPUs (Intel Xeon).", "BoltzTraP2, band interpolation and Boltzmann transport (12 atoms, 13 bands, 540 irreducible k-points): 39 s on 4 vCPUs (AMD EPYC).", "Together these used 67 vCPU-minutes."]}}